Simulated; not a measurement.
{"formula": "SrCaF4", "space_group": "R-3m", "property": "point defect", "of": {"defect": "interstitial Sr"}, "method": {"name": "HSE06 supercell at one k-point, with the atoms held where r²SCAN left them after a search in PBEsol, and corrected for its size", "program": "VASP 6.6.1, with our DFT code for the band gap and the permittivities, and pydefect 0.10.1 for the correction"}, "notes": ["Charges from +2 to 0 were calculated, in a supercell of 66 atoms whose images lie 10.5 Å apart. There, at one mean-value k-point, away from Γ, VASP relaxed five defect structures with PBEsol, and then, with r²SCAN, the best at each charge that the defect held. A relaxation stops, often at its first step in the second functional, once it is predicted to gain under 4 meV more in the first or 8 meV in the second, and that gain is counted. One that runs out of steps may have up to 50 meV left. The size correction (after Kumagai and Oba) uses a static permittivity of 6.8 to 7.6 by axis.", "Only its likeliest places were calculated, so a lower one may have been missed. Only the nearest neighbours are listed, so longer bonds may be left out.", "The remaining notes are on the crystal's structure and ground state.", "The gap of a halide in r²SCAN is typically 25 to 35% too narrow, by our tests."], "caution": "Some of these results are doubtful; see the notes after them.", "structure": {"cell": {"a": 3.979, "c": 19.408}, "sites": [["Sr", "3a", 0, 0, 0], ["Ca", "3b", 0, 0, 0.5], ["F", "6c", 0, 0, 0.1292], ["F", "6c", 0, 0, 0.3794]], "relaxed_in": "r²SCAN", "starting_structure": "a calculated one from the Alexandria database"}, "values": {"host_band_gap_eV": 9.04, "stable_charges": [2, 1, 0], "further_charges_may_be_stable": true, "transition_levels": [{"charges": "+2/+1", "above_valence_band_eV": 8.08, "below_conduction_band_eV": 0.96}, {"charges": "+1/0", "above_valence_band_eV": 8.51, "below_conduction_band_eV": 0.53}]}, "ground_state": {"method": "r²SCAN", "program": "our DFT code", "energy_above_hull_meV_per_atom": 15, "magnetic_order": "none"}, "notes_on_the_results": {"notes": ["VASP then ran HSE06 on three of the defect's structures and on the perfect cell, with the atoms held. Those are the states that were stable in r²SCAN or might become so, and the hybrid hasn't tested any other charge. The valence-band top is the perfect cell's highest level, moved by r²SCAN's step from its k-point to the true top, and the gap of 9.0 eV is HSE06's by our DFT code.", "As the Fermi level rises through the gap, the defect's charge goes from +2 to +1, then 0. (+2/+1) lies 8.08 eV above the valence-band top and 0.96 eV below the conduction-band bottom. (+1/0) lies 8.51 eV above the valence-band top and 0.53 eV below the conduction-band bottom. No negative state was found to be stable in the gap.", "Counting from the valence-band top, the study from r²SCAN's energies, in the same gap, has (+2/+1) at 7.92 eV; (+1/0) at 8.44 eV.", "At a charge of +2, it has 8 F at 2.31 to 2.50 Å. At a charge of +1, with one unpaired electron and 45% of the atoms' spin on one Ca, it has 8 F at 2.29 to 2.58 Å. At a charge of 0, it has 7 F at 2.33 to 2.67 Å, and one Ca atom has moved 1.0 Å away from it.", "No run was made at a negative charge, since the search stops where PBEsol shows no level of the defect's own for more electrons, so such a state isn't ruled out.", "HSE06 often makes so wide a gap too narrow, by a few tenths of an eV or, in the widest, by over 2 eV, so levels may lie further from one edge or both than is given, and one just inside the true gap may be missed.", "Another form of this crystal is 1 meV per atom lower, so this one may be unstable to a distortion that this supercell can't hold."], "on_the_method": {"known_error": "This sort of defect wasn't checked systematically, but donors' levels deeper than 0.1 eV were 0.3 eV from measured ones on average, and anion vacancies' 0.5 eV."}}, "run_times": {"this_property": ["Our DFT code, r²SCAN single point (6 atoms, 108 k-points): 5 s on 4 vCPUs (Intel Xeon).", "Our DFT code, HSE06 single point with band energies (6 atoms, 64 k-points, bands at 1 k-point): 9 s on 16 vCPUs (AMD EPYC).", "Our DFT code, r²SCAN single point with band energies (6 atoms, 256 k-points, bands at 4 k-points): 8 s on 4 vCPUs (Intel Xeon).", "Our DFT code, r²SCAN DFPT Γ-point phonons, permittivity and Born charges with their ground state (6 atoms, 108 k-points, further k-points of its own for the field's response): 30 s on 4 vCPUs (Intel Xeon).", "pydefect, finite-size charge corrections, 8 runs: 2 to 3 s each on 4 vCPUs (AMD EPYC), summing to 19 s.", "Its runs, timed or not, include those on the perfect crystal, and the semilocal search for the defect's structures."]}}